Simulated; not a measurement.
{"formula": "LaP", "space_group": "Fm-3m", "property": "a calculation that gave no result", "of": "an insulator's optical gap, which is its quasiparticle gap less the exciton's binding", "method": {"name": "G₀W₀ with the Bethe–Salpeter equation, starting from the crystal as relaxed in r²SCAN", "program": "dft", "in_general": "The lowest singlet exciton's binding energy is taken off G₀W₀'s gap from r²SCAN, which copper can make 1 eV too low. Spin–orbit coupling, phonons and the ions' screening are left out. The result missed 45 measured optical gaps above 3 eV by 0.4 eV on average, against HSE06's 0.8. It was 0.3 eV too high in d⁰ and f⁰ oxides under 5 eV, probably partly because our basis is incomplete, and averaged 0.3 too low above 5 eV. The DFT code calculates the quasiparticle levels and solves the equation. Our own scripts extrapolate both in k-points and basis, subtract the binding from the gap, and use the Wannier–Mott formula for an exciton that is too wide."}, "notes": ["Its times may leave out other runs that it had begun."], "structure": {"cell": {"a": 6.071}, "sites": [["La", "4a", 0, 0, 0], ["P", "4b", 0.5, 0.5, 0.5]], "relaxed_in": "r²SCAN", "starting_structure": "a measured one from the Crystallography Open Database"}, "notes_on_the_results": {"notes": ["The basis couldn't be extrapolated, since the starting functional has too narrow a gap, or doesn't converge, on the coarser k-meshes to which we limit that step. It counts as no value, but on 512 k-points and with nothing extrapolated, the start's gap was 0.10 eV, and G₀W₀'s was −0.19."]}, "run_times": {"this_calculation": ["G₀W₀@r²SCAN quasiparticle energies with their ground state, 3 runs (2 atoms, 135 bands, 100 eV screening cutoff): from 7 s (4×4×4 k-mesh) to 3.3 min (8×8×8 k-mesh) on 4 vCPUs (AMD EPYC), summing to 3.9 min.", "r²SCAN ground state for G₀W₀, unfinished (2 atoms, 2×2×2 k-mesh): 2 s on 4 vCPUs (AMD EPYC).", "Together these used 16 vCPU-minutes."]}}